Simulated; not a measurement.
{"subject": "Segregation of Zn to the coincidence interface of Cu(001) with TiN(001)", "series": ["Guests at the coincidence interface of Cu(001) with TiN(001), in which the guest changes", "Zn at the interfaces of Cu (fcc), in which the other material or the faces that meet changes"], "method": "Plane-wave PAW r²SCAN, at a cutoff of 510 eV, with no spin–orbit coupling, zero-point energy or entropy. The periodic cell has 177 sites and one guest for every 0.83 nm² of the interface, 9.1 Å from its images. Its size is fixed, and its second interface, whose atoms are held, is 15.0 Å away across the Cu. The learned potential PET-MAD proposed forms at the interface from 29 starts. r²SCAN relaxed 9 of those forms, mostly the likeliest to be lowest. The perfect crystal, in a cell of 108 sites, was searched likewise. The starts had the guest both on sites and in holes, and an atom that it replaces goes to the perfect crystal. A guest beside a vacancy wasn't tried, and a large one may lie lower there. Nor was it tried on the sites of the TiN or inside that, where it may lie lower. Relaxations ran to 0.015 eV/Å, looser than the program's default, on 5 k-points with a Gaussian smearing of 0.25 eV. Each energy is a single point on 30 k-points, at a smearing of 0.15 eV, with a search for lower electronic states, extrapolated to no smearing. In those the program solves a few k-points and interpolates to the rest, which isn't its default, and the search's trials take a coarser mesh. The other cells' meshes are about as dense. The other methods are such single points on r²SCAN's lowest structures, scaled to their own volume of Cu: PBEsol (480 eV, lengths × 0.9964) and RPBE (480 eV, lengths × 1.0269). Neighbours are an element's atoms up to 1.25 times as far as its nearest. A segregation energy is a form's energy less that of the guest's lowest form in the perfect crystal, so a negative one means that the interface binds it. Whether the guest would dissolve or precipitate isn't tested.", "known_errors": "In our tests on 6 cases at interfaces, twice the area moved the lowest segregation energy by 0.04 eV on average (8% of the mean size, and at most 0.11 eV), and the change in the work of separation by 0.07 eV on average (8% of the mean size, and at most 0.18 eV). Harder searches on other potentials found a form over 0.05 eV lower, in the bulk or at the interface, in none of 20 random cases, and on the faces in 4 of 20. None of those tests had a compound wire or SiO2. ", "lab_check": "Too few measurements could be compared to pass or fail our segregation energies at interfaces. Against the only one, a loosely measured enthalpy at Al's interface with Al₂O₃, r²SCAN bound the guest too weakly, by 57% of the measured size.", "clean_interface": {"method": "r²SCAN", "surface_cells_of_wire_and_partner": [13, 9], "angle_between_their_shortest_lattice_vectors_deg": 33.7, "wire_strain_percent": 0, "partner_principal_strains_percent": [1.5, 1.5], "wire_thickness_A": 15.0, "partner_thickness_A": 8.6, "wire_atoms_in_a_full_layer": 13, "wire_atoms_added_at_the_interface": 1, "wires_outer_layers": [{"atoms": 14, "spacing_from_the_partners_first_layer_A": 2.32}], "pairs_across_the_interface": {"Cu-N": {"shortest_A": 1.99, "within_2.44_A": {"pairs_per_nm2": 7.2, "mean_A": 2.01}}, "Cu-Ti": {"shortest_A": 2.67, "within_3.5_A": {"pairs_per_nm2": 45.7, "mean_A": 2.96}}}, "work_of_separation_J_m2": 1.44, "parted_face": "The faces keep the interface's own arrangement or number of atoms, so they aren't both perfect.", "work_of_adhesion_against_a_perfect_face_J_m2": 1.32, "work_of_parting_one_layer_within_the_wire_J_m2": 2.85, "found_by": "learned potentials' searches over translations and the number of the wire's atoms, with the lowest forms relaxed in r²SCAN. The orientation and termination were chosen, and the interface was kept sharp."}, "in_the_perfect_crystal": [{"form": "in place of Cu", "r²SCAN": {"site_without_the_guest": {"neighbours": "12 Cu at a mean 2.53 Å", "Voronoi_volume_A3": 11.4}, "guest_to_neighbours_A": {"Cu": [2.54, 2.54, 2.54, 2.54, 2.54, 2.54, 2.54, 2.54, 2.54, 2.54, 2.54, 2.54]}, "guest_Voronoi_volume_A3": 11.6, "largest_move_of_the_host_A": 0.02, "guest_Bader_charge_e": 0.24}}], "at_the_interface": [{"form": "in place of Cu, 2.6 Å from the plane (the roomiest site)", "such_places_per_nm2": 2.41, "r²SCAN": {"site_without_the_guest": {"neighbours": "13 Cu at a mean 2.70 Å", "Voronoi_volume_A3": 13.3}, "guest_to_neighbours_A": {"Cu": [2.47, 2.5, 2.53, 2.61, 2.63, 2.68, 2.72, 2.72, 2.75, 2.79, 2.79, 3.04]}, "guest_Voronoi_volume_A3": 13.6, "largest_move_of_the_host_A": 0.03, "guest_Bader_charge_e": 0.32, "segregation_energy_eV": -0.13}}, {"form": "in place of Cu, 3.1 Å from the plane (the tightest site)", "such_places_per_nm2": 2.41, "r²SCAN": {"site_without_the_guest": {"neighbours": "11 Cu at a mean 2.51 Å", "Voronoi_volume_A3": 11.5}, "guest_to_neighbours_A": {"Cu": [2.43, 2.47, 2.48, 2.5, 2.51, 2.52, 2.53, 2.54, 2.55, 2.59, 2.72]}, "guest_Voronoi_volume_A3": 11.8, "largest_move_of_the_host_A": 0.04, "guest_Bader_charge_e": 0.22, "segregation_energy_eV": -0.09}}, {"form": "in place of Cu, 3.0 Å from the plane", "such_places_per_nm2": 2.41, "r²SCAN": {"site_without_the_guest": {"neighbours": "12 Cu at a mean 2.55 Å", "Voronoi_volume_A3": 11.7}, "guest_to_neighbours_A": {"Cu": [2.51, 2.51, 2.52, 2.52, 2.53, 2.53, 2.58, 2.61, 2.61, 2.61, 2.62, 2.65]}, "guest_Voronoi_volume_A3": 11.9, "largest_move_of_the_host_A": 0.07, "guest_Bader_charge_e": 0.25, "segregation_energy_eV": -0.07}}, {"form": "in place of Cu, 3.0 Å from the plane", "such_places_per_nm2": 2.41, "r²SCAN": {"site_without_the_guest": {"neighbours": "12 Cu at a mean 2.56 Å", "Voronoi_volume_A3": 12.0}, "guest_to_neighbours_A": {"Cu": [2.51, 2.51, 2.52, 2.56, 2.57, 2.58, 2.59, 2.59, 2.6, 2.64, 2.67, 2.68]}, "guest_Voronoi_volume_A3": 12.3, "largest_move_of_the_host_A": 0.05, "guest_Bader_charge_e": 0.28, "segregation_energy_eV": -0.06}}, {"form": "in place of Cu, 1.4 Å from the plane", "such_places_per_nm2": 2.41, "r²SCAN": {"site_without_the_guest": {"neighbours": "9 Cu at a mean 2.53 Å, 2 Ti at a mean 3.06 Å and 2 N at a mean 3.10 Å", "Voronoi_volume_A3": 12.6}, "guest_to_neighbours_A": {"Cu": [2.46, 2.47, 2.47, 2.48, 2.48, 2.51, 2.54, 2.63, 2.94], "Ti": [2.82, 3.36], "N": [2.86, 3.38]}, "guest_Voronoi_volume_A3": 12.9, "largest_move_of_the_host_A": 0.09, "guest_Bader_charge_e": 0.13, "segregation_energy_eV": -0.04}}, {"form": "in place of Cu, 3.3 Å from the plane", "such_places_per_nm2": 1.2, "r²SCAN": {"site_without_the_guest": {"neighbours": "10 Cu at a mean 2.49 Å", "Voronoi_volume_A3": 11.7}, "guest_to_neighbours_A": {"Cu": [2.37, 2.37, 2.47, 2.47, 2.49, 2.49, 2.55, 2.55, 2.67, 2.67, 2.95, 2.96]}, "guest_Voronoi_volume_A3": 12.0, "largest_move_of_the_host_A": 0.04, "guest_Bader_charge_e": 0.25, "segregation_energy_eV": -0.04}}], "lowest_form": {"segregation_energy_eV": {"r²SCAN": -0.13, "PBEsol": -0.14, "RPBE": -0.13}, "agreement": "The methods agree on the sign. In r²SCAN, PBEsol and RPBE the interface binds the guest. They span 0.01 eV, or 7% of the largest."}, "cohesion": {"method": "The cell is parted between its two materials by 13 Å of vacuum, with a dipole correction, and relaxed. The change in the work of separation is the guest's energy on the faces less that in its lowest form at the interface (Rice and Wang's measure), so a positive one strengthens it and a negative one embrittles it. This is ideal brittle parting, with no plasticity, and it matters only as far as the guest gathers there. r²SCAN relaxed 7 of the potential's forms on the faces. The two materials stay joined at the cell's second interface.", "lab_check": "This sort missed its lab check, of the sign of a guest's effect on adhesion. With the guest in the lowest form that counted on either face, r²SCAN (in some cases r²SCAN+rVV10) had the right sign in 12 of 13 cases where it lowers a measured adhesion, and in 6 of 11 where it raises one (3 of 11 before we found values on oxides' faces unsound, and stopped counting them). With the guest kept on the wire's face those were 9 of 13 and 9 of 11. Most of the measurements are loose, and a bare face can be far more reactive than a real one.", "with_the_guest_on_the_face_of_the_wire": {"form": "in place of Cu, in the outermost plane of the face of Cu", "r²SCAN": {"site_without_the_guest": {"neighbours": "4 Cu at a mean 2.39 Å"}, "guest_to_neighbours_A": {"Cu": [2.44, 2.44, 2.44, 2.44]}, "largest_move_of_the_host_A": 0.03, "guest_Bader_charge_e": 0.14, "change_in_work_function_eV": 0.0, "segregation_energy_eV": -0.42}, "change_in_work_of_separation_eV_per_guest": {"r²SCAN": -0.29, "PBEsol": -0.32, "RPBE": -0.24}, "at_this_coverage": {"r²SCAN": {"J_m2": -0.06, "percent_of_the_clean_work": -3.9}}, "agreement": "The methods agree on the sign. In r²SCAN, PBEsol and RPBE it lowers the work of separation of the interface. They span 0.08 eV, or 25% of the largest."}, "with_the_guest_on_the_face_of_the_other_material": {"form": "added, 2.8 Å beyond the outermost plane of the face of TiN", "r²SCAN": {"guest_to_neighbours_A": {"Ti": [2.92], "N": [3.41, 3.5, 3.56, 3.63]}, "largest_move_of_the_host_A": 0.03, "guest_Bader_charge_e": -0.01, "change_in_work_function_eV": 0.04, "segregation_energy_eV": 1.51}, "change_in_work_of_separation_eV_per_guest": {"r²SCAN": 1.65, "PBEsol": 1.71, "RPBE": 1.11}, "at_this_coverage": {"r²SCAN": {"J_m2": 0.32, "percent_of_the_clean_work": 22.1}}, "agreement": "The methods agree on the sign. In r²SCAN, PBEsol and RPBE it raises the work of this parting, which isn't the easiest. They span 0.60 eV, or 35% of the largest."}}, "structure": {"about": "The lowest form at the interface, relaxed in r²SCAN, in Å, from the guest outwards. The interface is normal to z.", "cell": [[-7.585, 5.057, 0.0], [-5.057, -7.585, 0.0], [3.792, -2.528, 23.66]], "atoms": "Zn 0.00 0.00 0.00; Cu -0.06 -2.41 -0.54; Cu -1.35 1.62 1.33; Cu 2.45 0.37 -0.54; Cu 1.14 2.05 1.14; Cu -2.57 0.28 -0.48; Cu 0.36 -1.93 1.82; Cu 1.19 -1.01 -2.23; Cu 2.03 -0.11 1.82; Cu -1.98 -0.83 1.72; Cu -1.30 -1.01 -2.25; Cu -0.10 2.68 -0.77; Cu 1.20 1.47 -2.38; Cu -1.38 1.46 -2.36; Cu 2.37 -2.05 -0.05; Cu -2.62 -2.22 -0.43; Ti -0.09 -0.09 3.75; Cu 2.46 2.88 -0.63; Cu -2.66 2.77 -0.48; Cu -1.32 -3.59 1.18; Cu -0.08 0.23 -4.11; Cu -0.91 3.95 1.02; Cu 3.69 1.56 1.18; N -0.52 1.93 3.72; N 2.02 0.25 3.77; Cu -3.88 1.44 1.32; N -2.18 -0.60 3.74; Cu 1.18 -3.49 -2.38; Cu 1.24 -4.06 1.14; N 0.35 -2.28 3.77; Cu 3.67 -1.01 -2.25; Cu -1.34 -3.52 -2.36; Cu -4.30 -0.90 1.02; Cu -3.80 -0.98 -2.36; Cu 3.71 1.50 -2.36; Cu -0.07 -2.25 -4.13; Ti 1.66 2.36 3.73; Cu -3.85 1.59 -2.35; Cu 2.44 0.23 -4.13; Ti -2.61 1.51 3.74; Cu 4.35 -1.19 1.71; Cu 1.20 4.07 -2.38; Cu -1.41 4.02 -2.36; Ti 2.46 -1.93 3.75; Cu -2.59 0.25 -4.14; Cu -0.08 -4.91 -0.63; Cu -0.09 2.77 -4.11; Ti -1.75 -2.72 3.77; Cu 1.37 4.46 1.74; Cu 5.00 0.19 -0.43; Cu -5.12 0.37 -0.76; Cu 2.45 -2.25 -4.12; Cu -0.08 5.32 -0.71; Cu -2.59 -2.26 -4.13; Ti -0.92 4.00 3.70; Cu 2.45 2.78 -4.14; Ti 4.12 0.70 3.77; Cu -2.63 2.79 -4.14; Ti -4.30 -0.97 3.70; N -0.08 -0.17 5.79; Ti 0.71 -4.39 3.73; N 1.19 4.46 3.73; N 3.71 2.78 3.77; N 4.54 -1.43 3.73; Cu 1.18 -1.01 -5.92; N 2.88 -3.96 3.73; Cu -1.34 -1.01 -5.92; Ti 2.02 0.24 5.82; Ti -0.49 1.95 5.83; Cu 1.18 1.51 -5.91; Ti -2.19 -0.60 5.82; Cu -1.34 1.52 -5.92; Ti 0.35 -2.27 5.82; Cu -0.08 -4.80 -4.14; Cu 6.05 1.11 1.74; N 1.61 2.36 5.80; N -2.61 1.51 5.78; N 2.45 -1.86 5.79; Cu -5.13 0.27 -4.11; N -1.77 -2.70 5.81; Cu -0.08 5.31 -4.13; Cu -6.41 -1.03 -2.38; Cu 1.19 -3.53 -5.91; Cu -1.34 -3.54 -5.91; N -0.92 4.04 5.77; Cu -3.87 -1.00 -5.90; Cu 3.71 1.51 -5.91; N 4.13 0.67 5.81; Cu -2.63 5.30 -4.13; Cu -3.88 1.51 -5.92; Cu 1.19 4.04 -5.90; N -4.30 -1.02 5.77; Cu -1.34 4.04 -5.90; N 0.76 -4.39 5.80; N 6.23 1.10 3.73; Ti 1.17 4.47 5.81; Ti 3.71 2.78 5.87; Ti 4.56 -1.43 5.82; Ti 2.86 -3.97 5.84; Cu -0.08 0.25 -7.71; Ti -0.09 -0.16 7.91; Cu -0.08 -2.28 -7.71; Cu 2.44 0.26 -7.71; Cu -2.60 0.26 -7.70; Cu -3.88 4.05 -5.93; Cu -0.07 2.79 -7.69; N -0.50 1.94 7.94; N 2.03 0.25 7.95; N -2.19 -0.59 7.94; N 0.34 -2.28 7.95; Cu -2.62 -2.27 -7.69; Ti 1.61 2.36 7.94; Ti -2.61 1.52 7.91; Ti 2.45 -1.87 7.91; Cu 2.45 2.77 -7.70; Ti -1.77 -2.71 7.94; Cu -2.62 2.78 -7.70; Ti 6.25 1.09 5.82; Cu -6.40 -1.01 -5.90; Ti -0.92 4.03 7.91; Ti 4.13 0.68 7.94; Ti -4.30 -1.00 7.91; Cu -0.08 -4.79 -7.70; Ti 0.76 -4.39 7.94; N 1.18 4.47 7.94; N 3.71 2.78 7.99; Cu -5.15 0.25 -7.69; N 4.56 -1.43 7.94; N 2.87 -3.96 7.94; Cu -0.08 5.31 -7.69; Cu 1.18 -1.01 -9.49; Cu -1.36 -1.04 -9.51; Cu -5.14 2.79 -7.71; Cu -1.31 1.54 -9.48; Cu -2.60 5.30 -7.69; Cu 1.16 1.53 -9.51; N -0.08 -0.17 9.98; N 6.24 1.09 7.94; Ti -0.51 1.90 9.98; Ti 2.02 0.21 9.99; Cu -1.37 -3.51 -9.47; Ti 0.34 -2.23 9.99; Ti -2.23 -0.59 9.98; Cu -3.88 -0.99 -9.48; Cu 3.73 1.49 -9.47; Cu -3.91 1.49 -9.48; Cu 1.21 4.05 -9.48; Cu -1.34 4.02 -9.48; N 2.45 -1.86 9.98; N 1.58 2.38 10.06; N -1.75 -2.67 10.07; N 4.11 0.65 10.07; Ti 1.14 4.48 9.98; N 0.78 -4.40 10.06; Ti 3.71 2.78 10.02; Cu -3.86 4.07 -9.52; Ti 4.60 -1.44 9.98; Ti 2.87 -3.92 9.98; Cu -0.11 0.26 -11.23; Cu -0.09 -2.30 -11.23; Cu -2.63 0.29 -11.16; Cu -6.43 -1.02 -9.48; Cu 2.45 0.28 -11.23; Cu -6.38 1.50 -9.51; N 4.98 -3.54 9.94; Cu 2.48 2.80 -11.16; Cu -2.59 2.74 -11.16; Ti 6.28 1.09 9.98; Cu 0.01 2.86 -11.50; Cu -2.69 -2.19 -11.50; N 6.65 -1.01 9.99; N 3.30 -6.07 9.99; Cu -0.08 5.31 -11.05; Cu -5.23 0.17 -11.50; Cu -5.12 2.78 -11.23; Cu -2.53 5.22 -11.50; Cu -7.70 0.24 -11.16"}, "run_times": ["relaxations with the learned potential PET-MAD, which propose the guest's sites, 3 runs (108 to 177 atoms): 154 to 243 s each on 16 vCPUs (AMD EPYC, Intel Xeon).", "r²SCAN relaxation, 4 runs (108 to 109 atoms): 95 to 672 s each on 8 vCPUs (AMD EPYC, Intel Xeon).", "r²SCAN single point, with a search for lower electronic states, in the DFT code, 3 runs (108 to 177 atoms): 36 to 73 s each on one H200.", "PBEsol stresses of the perfect crystal, for its lattice, in the DFT code (1 atoms): 4 s on 16 vCPUs (AMD EPYC).", "PBEsol single point, with a search for lower electronic states, in the DFT code, 4 runs (108 to 177 atoms): 22 to 48 s each on one H200.", "RPBE stresses of the perfect crystal, for its lattice, in the DFT code (1 atoms): 5 s on 16 vCPUs (AMD EPYC).", "RPBE single point, with a search for lower electronic states, in the DFT code, 3 runs (108 to 177 atoms): 23 to 46 s each on one H200.", "RPBE single point, with a search for lower electronic states, in the DFT code, 5 runs (108 to 178 atoms): 30 to 51 s each on one H100.", "r²SCAN relaxation, 11 runs (177 atoms): 326 to 655 s each on 16 vCPUs (AMD EPYC, AMD EPYC 9755, Intel Xeon).", "r²SCAN single point, with a search for lower electronic states, in the DFT code, 7 runs (177 atoms): 1,351 to 2,843 s each on 16 vCPUs (AMD EPYC, Intel Xeon, Intel Xeon 6975P-C).", "PBEsol single point, with a search for lower electronic states, in the DFT code, 4 runs (177 to 178 atoms): 45 to 54 s each on one H100.", "r²SCAN relaxation (177 atoms): 19 s on one H200.", "r²SCAN relaxation, 8 runs (177 to 178 atoms): 21 to 41 s each on one H100.", "r²SCAN single point, with a search for lower electronic states, in the DFT code, 4 runs (177 to 178 atoms): 78 to 87 s each on one H100."]}